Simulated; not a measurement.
{"formula": "Ni2Rh5Pt2", "space_group": "C2/m", "property": "Bader charges", "method": {"name": "r²SCAN, with Bader's analysis of the density", "program": "our DFT code", "known_error": "In our tests on over 100 crystals, our DFT code's and VASP's mean charges of an element differed by 0.01 e in the median, and by about 0.3 e at most, in perchlorates, where our DFT code's match a calculation with all the electrons."}, "notes": ["Sites are numbered by element in the order of the structure's list, and are given only where an element's atoms differ by 0.05 e or more.", "A Bader charge is not an oxidation state: in a salt it's usually smaller, and in an alloy it also counts how the atoms share the space.", "Our own script averages the atoms' charges, and gives any maximum of the density on a bond between two like atoms of a non-metal or metalloid to those atoms.", "Electrons between the atoms, as in an electride, count as an atom's unless the density has a maximum there.", "The values leave out spin–orbit coupling.", "The remaining notes are on the crystal's structure and ground state.", "The magnetic orders were compared without spin–orbit coupling, which is strong on Rh, and can change which is lowest.", "r²SCAN can give a metal moments that are too large, or that the real one lacks, and can choose the wrong order."], "values": {"mean_charges_e": {"Ni": 0.34, "Rh": 0.02, "Pt": -0.39}, "charges_of_unlike_sites_e": {"Rh1": -0.01, "Rh2": 0.02, "Rh3": 0.04}, "mean_basin_volumes_Å3": {"Ni": 10.3, "Rh": 13.9, "Pt": 16.2}}, "structure": {"cell": {"a": 11.407, "b": 3.77, "c": 6.005, "beta": 108.69}, "sites": [["Ni", "4i", 0.4439, 0, 0.67], ["Rh", "2a", 0, 0, 0], ["Rh", "4i", 0.2201, 0, 0.3324], ["Rh", "4i", 0.3354, 0, 0.9975], ["Pt", "4i", 0.1092, 0, 0.6637]], "relaxed_in": "r²SCAN", "starting_structure": "a calculated one from the Alexandria database"}, "ground_state": {"method": "r²SCAN", "program": "our DFT code", "energy_above_hull_meV_per_atom": 41, "magnetic_order": "ferromagnetic"}, "run_times": {"this_property": ["Our DFT code, r²SCAN single point with Bader charges (9 atoms, 864 k-points, spin-polarised): 87 s on 16 vCPUs (Intel Xeon)."]}}